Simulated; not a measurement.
{"formula": "La3Co2In3", "space_group": "P-62m", "property": "relaxed structure and formation energy", "method": {"name": "r²SCAN", "program": "dft", "known_error": "On magnetic metals in our tests, it missed measured formation enthalpies by 0.08 eV per atom and volumes by 2% on average. Its competing phases and elements may have used any of our builds. Put on one zero, their energies agreed within 0.13 meV per atom in nine of ten, but about one magnetic run in fifty ended in another state."}, "notes": ["A learned potential took the relaxation's first steps, and DFT finished it. No distortion of lower symmetry was looked for, except any that an order of spins or orbitals brings, so the crystal may be unstable against one.", "The hull is built from a list of measured and predicted phases of these elements, in the same method. Most of those were relaxed by a learned potential and then loosely by DFT, which in a few left the potential's cell as it was.", "In our tests the cohesive energies of 22 transition metals missed by 0.4 eV per atom on average, and a compound carries its elements' errors in proportion.", "The states at the Fermi level are averaged over about 0.1 eV.", "The formation energy is relative to double hcp La, ferromagnetic fcc Co (lower in r²SCAN than its usual form) and tetragonal In.", "r²SCAN puts the magnetic metals Cr, Fe and Co too low in energy beside many of their compounds, so one that has been made can seem unstable, most of all where that element is among its competing phases. In our tests, the formation energies of CoSb, Co₂P, Zr₂Co, HfCo₂, FeGe, FeSi and Cr₃Si lay about 0.1 to 0.2 eV per atom above measured ones, but those of Pt's alloys with Cr or Fe (CrPt₃, FePt, FePt₃ and Fe₃Pt) lay about as far below.", "r²SCAN can give a metal moments that are too large, or that the real one lacks, and can choose the wrong order."], "caution": "Some of these results are doubtful; see the notes after them.", "structure": {"cell": {"a": 7.734, "c": 3.985}, "sites": [["La", "3f", 0.4144, 0, 0], ["Co", "2d", "1/3", "2/3", 0.5], ["In", "3g", 0.7636, 0, 0.5]], "relaxed_in": "r²SCAN", "before_relaxation": {"source": "a guess, made by putting other elements into a known structure and scaling its cell", "space_group": "P-62m", "cell": {"a": 7.768, "c": 3.761}, "sites": [["La", "3f", 0.4201, 0, 0], ["Co", "2d", "1/3", "2/3", 0.5], ["In", "3g", 0.7647, 0, 0.5]]}}, "values": {"formation_energy_eV_per_atom": -0.289, "energy_above_hull_meV_per_atom": 206, "cohesive_energy_eV_per_atom": 3.84, "band_gap_eV": 0.0, "states_at_fermi_level_per_eV_per_atom": 0.49, "unenhanced_sommerfeld_coefficient_mJ_per_K2_per_mol_of_atoms": 1.15, "density_g_per_cm3": 7.07, "volume_Å3_per_atom": 25.8, "magnetic_order": "antiferromagnetic", "kind_of_order_is_decided_in_this_method": true, "net_moment_μB_per_formula_unit": 0.0, "dimensions_of_bonding": 3, "is_polar": false, "nearest_neighbours_Å": {"Co–In": 3.02, "La–Co": 3.06}, "neighbours": {"La": "4 Co at 3.06 Å, 6 In (2 at 3.36 and 4 at 3.42 Å) and 6 La (2 at 3.98 and 4 at 4.03 Å)", "Co": "3 In at 3.02 Å and 6 La at 3.06 Å", "In": "2 Co at 3.02 Å, 2 In at 3.17 Å and 6 La (2 at 3.36 and 4 at 3.42 Å)"}, "shortest_distances_of_other_pairs_Å": {"Co–Co": 3.98}, "lowest_mixture_of_other_formulas": [{"formula": "LaIn", "space_group": "I4/mmm", "share_of_atoms": 0.75, "formation_energy_eV_per_atom": -0.66, "structure_is_from": "our own calculations"}, {"formula": "Co", "share_of_atoms": 0.25}], "energy_above_that_mixture_meV_per_atom": 206}, "notes_on_the_results": {"notes": ["Another structure of this formula, one from OQMD in space group C2/m, lies 116 meV per atom below the crystal. That structure has a formation energy of −0.404 eV per atom and 24.5 Å³ per atom, and is listed with 8 atoms in its primitive cell. On its own mesh of k-points, that structure's gap is zero in r²SCAN.", "A distortion to a lower symmetry strains the crystal by up to 0.7% and shifts atoms by up to 0.07 Å, which is averaged out in the structure that is given."]}, "run_times": {"relaxation_and_ground_state": ["The learned potential PET-OMat, first guess at the structure, which DFT may not use (8 atoms): 12 s on 4 vCPUs (Intel Xeon).", "r²SCAN single point, 7 runs (spin-polarised): from 34 s (8 atoms, 54 k-points) to 2.3 min (8 atoms, 637 k-points) on 4 vCPUs (Intel Xeon), summing to 9.1 min.", "r²SCAN relaxation (8 atoms, 250 k-points, spin-polarised, 8 steps): 66 s on 16 vCPUs (AMD EPYC).", "r²SCAN single point (8 atoms, 250 k-points, light settings): 15 s on 4 vCPUs (Intel Xeon).", "r²SCAN single point, 12 runs (spin-polarised): from 19 s (16 atoms, 180 k-points, light settings) to 2.1 min (16 atoms, 312 k-points) on 16 vCPUs, summing to 11 min.", "r²SCAN relaxation, 5 runs (16 atoms, spin-polarised): from 43 s (120 k-points, 7 steps) to 2.8 min (312 k-points, 5 steps) on 16 vCPUs (AMD EPYC), summing to 7.5 min.", "r²SCAN single point with band energies (8 atoms, 480 k-points, bands at 324 k-points, spin-polarised): 80 s on 16 vCPUs (AMD EPYC).", "Together these used 6.2 vCPU-hours."]}}